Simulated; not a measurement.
{"formula": "BaCdP2O7", "space_group": "P-1", "property": "effective masses", "method": {"name": "r²SCAN without spin–orbit coupling or phonons, as the bare bands' conductivity masses, averaged over each edge's carriers at 300 K", "program": "The DFT code and BoltzTraP2 26.3.1", "known_error": "We have no test on bands as narrow as its holes', whose masses depend strongly on the functional, and whose real carriers often hop as small polarons, while in our tests the electrons' masses of 12 semiconductors were 8% off HSE06's."}, "notes": ["A carrier's mass is the harmonic mean over directions.", "The distance to the next band is the least at one k-point, among the states within 0.1 eV of the edge.", "Coordinates of k are in the reciprocal axes of the conventional cell.", "The remaining notes are on the crystal's structure and ground state.", "The gap in r²SCAN is typically 20 to 30% too narrow, by our tests."], "structure": {"cell": {"a": 5.667, "b": 7.049, "c": 7.655, "alpha": 78.61, "beta": 89.62, "gamma": 86.54}, "sites": [["Ba", "2i", 0.2352, 0.2356, 0.4365], ["Cd", "2i", 0.2116, 0.3471, 0.9008], ["P", "2i", 0.2797, 0.8337, 0.9052], ["P", "2i", 0.2811, 0.7315, 0.2991], ["O", "2i", 0.0657, 0.6082, 0.3141], ["O", "2i", 0.0893, 0.689, 0.892], ["O", "2i", 0.2308, 0.0313, 0.7904], ["O", "2i", 0.2674, 0.8735, 0.1068], ["O", "2i", 0.2739, 0.8584, 0.4371], ["O", "2i", 0.4755, 0.26, 0.1183], ["O", "2i", 0.4913, 0.3972, 0.6906]], "relaxed_in": "r²SCAN", "starting_structure": "a measured one from the Crystallography Open Database"}, "values": {"electron_mass_mₑ": 0.56, "electron_masses_by_direction_mₑ": {"at 2° from the normal to the bc plane": 0.41, "at 2° from b": 0.54, "normal to the ab plane": 0.92}, "electron_density_of_states_mass_mₑ": 0.57, "effective_density_of_conduction_states_at_300_K_per_cm3": 1.1e+19, "conduction_bottom_at": "Γ", "distance_to_the_next_conduction_band_eV": 1.66, "hole_mass_mₑ": 7.9, "hole_masses_by_direction_mₑ": {"at 25° from [1−10]": 4.3, "at 12° from [110]": 8.0, "normal to the ab plane": 40}, "hole_density_of_states_mass_mₑ": 9.6, "effective_density_of_valence_states_at_300_K_per_cm3": 7.5e+20, "valence_top_at": "near k = (0.1, −0.4, 0.07)", "distance_to_the_next_valence_band_eV": 0.01}, "ground_state": {"method": "r²SCAN", "program": "dft", "energy_above_hull_meV_per_atom": 0, "magnetic_order": "none"}, "run_times": {"this_property": ["r²SCAN single point with band energies, 5 runs (22 atoms, 36 k-points): from 14 s (bands at 100 k-points) to 28 s (bands at 320 k-points) on 16 vCPUs (AMD EPYC), summing to 1.8 min.", "r²SCAN single point with band energies (22 atoms, 36 k-points, bands at 1 k-point): 19 s on 4 vCPUs (AMD EPYC).", "BoltzTraP2, band interpolation and Boltzmann transport (22 atoms, 7 bands, 626 irreducible k-points): 15 s on 4 vCPUs (AMD EPYC).", "Together these used 31 vCPU-minutes."]}}